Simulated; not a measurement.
{"formula": "C16H16O4S", "space_group": "P-1", "property": "Bader charges", "method": {"name": "r²SCAN+rVV10, with Bader's analysis of the density", "program": "our DFT code", "known_error": "In our tests on over 100 crystals, our DFT code's and VASP's mean charges of an element differed by 0.01 e in the median, and by about 0.3 e at most, in perchlorates, where our DFT code's match a calculation with all the electrons."}, "notes": ["Sites are numbered by element in the order of the structure's list, and are given only where an element's atoms differ by 0.05 e or more.", "A Bader charge is not an oxidation state: in a salt it's usually smaller, and in an alloy it also counts how the atoms share the space.", "Our own script averages the atoms' charges, and gives any maximum of the density on a bond between two like atoms of a non-metal or metalloid to those atoms.", "The remaining notes are on the crystal's structure and ground state.", "In a crystal of molecules, the gap in r²SCAN+rVV10 was typically 35 to 45% narrower than by G₀W₀ in our tests."], "values": {"mean_charges_e": {"C": 0.24, "H": 0.05, "O": -1.19, "S": 0.12}, "charges_of_unlike_sites_e": {"C1": 0.0, "C2": -0.02, "C3": -0.01, "C4": -0.02, "C5": 0.43, "C6": 0.0, "C7": 0.0, "C8": -0.01, "C9": 1.59, "C10": -0.01, "C11": 0.0, "C12": 0.01, "C13": -0.2, "C14": 1.58, "C15": 0.0, "C16": 0.45, "H1": 0.02, "H2": 0.07, "H3": 0.01, "H4": 0.05, "H5": 0.08, "H6": 0.1, "H7": 0.04, "H8": 0.05, "H9": 0.01, "H10": 0.05, "H11": 0.11, "H12": 0.06, "H13": 0.0, "H14": 0.15, "H15": 0.05, "H16": 0.02, "O1": -1.15, "O2": -1.22, "O3": -1.16, "O4": -1.23}, "mean_basin_volumes_Å3": {"C": 9.2, "H": 6.4, "O": 14.8, "S": 27.2}}, "structure": {"cell": {"a": 6.632, "b": 9.877, "c": 10.934, "alpha": 100.08, "beta": 95.87, "gamma": 102.95}, "sites": [["C", "2i", 0.1263, 0.1454, 0.4069], ["C", "2i", 0.1625, 0.1623, 0.8955], ["C", "2i", 0.1755, 0.1812, 0.0253], ["C", "2i", 0.1792, 0.2628, 0.8204], ["C", "2i", 0.1884, 0.305, 0.4457], ["C", "2i", 0.2034, 0.3076, 0.111], ["C", "2i", 0.2203, 0.4106, 0.854], ["C", "2i", 0.2345, 0.4457, 0.092], ["C", "2i", 0.2376, 0.4771, 0.6339], ["C", "2i", 0.2491, 0.4967, 0.9811], ["C", "2i", 0.2448, 0.5058, 0.7697], ["C", "2i", 0.2907, 0.642, 0.9704], ["C", "2i", 0.2887, 0.6463, 0.841], ["C", "2i", 0.3299, 0.7673, 0.07], ["C", "2i", 0.3421, 0.799, 0.4051], ["C", "2i", 0.379, 0.8589, 0.2895], ["H", "2i", 0.0297, 0.8976, 0.5719], ["H", "2i", 0.0737, 0.3536, 0.4035], ["H", "2i", 0.1244, 0.1144, 0.3058], ["H", "2i", 0.1381, 0.0532, 0.8456], ["H", "2i", 0.1642, 0.0859, 0.0635], ["H", "2i", 0.1624, 0.2207, 0.7207], ["H", "2i", 0.1797, 0.7405, 0.3981], ["H", "2i", 0.2048, 0.2983, 0.2083], ["H", "2i", 0.2378, 0.0986, 0.4545], ["H", "2i", 0.2762, 0.927, 0.27], ["H", "2i", 0.2532, 0.5255, 0.1764], ["H", "2i", 0.3428, 0.3501, 0.4229], ["H", "2i", 0.3773, 0.884, 0.4886], ["H", "2i", 0.3761, 0.8851, 0.8901], ["H", "2i", 0.4408, 0.7268, 0.4189], ["H", "2i", 0.4594, 0.08, 0.7051], ["O", "2i", 0.1975, 0.3381, 0.5807], ["O", "2i", 0.2656, 0.5691, 0.5717], ["O", "2i", 0.338, 0.7391, 0.186], ["O", "2i", 0.3555, 0.89, 0.055], ["S", "2i", 0.3403, 0.7955, 0.7761]], "relaxed_in": "r²SCAN+rVV10", "starting_structure": "a measured one from the Crystallography Open Database"}, "ground_state": {"method": "r²SCAN+rVV10", "program": "our DFT code", "energy_above_hull_meV_per_atom": 193, "magnetic_order": "none"}, "run_times": {"this_property": ["Our DFT code, r²SCAN+rVV10 single point with Bader charges (74 atoms, 72 k-points): 40 s on 16 vCPUs (AMD EPYC)."]}}